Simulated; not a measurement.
{"formula": "Ba(VO)2(HSeO3)2(SeO3)2", "space_group": "P2_1/c", "property": "band gap and magnetic moments under pressure", "method": {"name": "r²SCAN+U (U = 1 eV on V), from cells of slightly less and more volume with the shape and atoms relaxed, at 0 K", "program": "dft", "known_error": "In our tests of r²SCAN on nine mostly stiff crystals without moments, the gap's dE/d ln V was on average 1.0 eV from the measured one and its dE/dP 7 meV per GPa, though a soft crystal's error per GPa can be many times that, and those tests say nothing of a magnet's slopes."}, "notes": ["The remaining notes are on the crystal's structure and ground state.", "r²SCAN+U can choose the wrong magnetic order, or give one to a crystal that really has none.", "A U can give moments to a compound with one d electron that really has none, as it does the metal SrVO₃, and VO₂, whose ions really pair."], "caution": "Some of these results are doubtful; see the notes after them.", "structure": {"cell": {"a": 9.72, "b": 7.062, "c": 9.888, "beta": 116.5}, "sites": [["Ba", "2a", 0, 0, 0], ["V", "4e", 0.2053, 0.0248, 0.4463], ["H", "4e", 0.3731, 0.0834, 0.0563], ["Se", "4e", 0.1868, 0.0068, 0.7547], ["Se", "4e", 0.4432, 0.078, 0.3106], ["O", "4e", 0.0051, 0.5648, 0.2187], ["O", "4e", 0.1535, 0.1522, 0.6036], ["O", "4e", 0.195, 0.6896, 0.997], ["O", "4e", 0.2205, 0.1609, 0.8983], ["O", "4e", 0.2718, 0.5204, 0.7835], ["O", "4e", 0.4275, 0.0875, 0.583], ["O", "4e", 0.4447, 0.4961, 0.6423]], "relaxed_in": "r²SCAN+U (U = 1 eV on V)", "starting_structure": "a calculated one from the Materials Project"}, "values": {"gap_slope_with_pressure_meV_per_GPa": -19.3, "gap_slope_with_log_volume_eV": 0.82, "least_direct_gap_slope_with_log_volume_eV": 0.82, "log_moment_slope_with_log_volume": 0.19, "hydrostatic_bulk_modulus_GPa": 42.4}, "ground_state": {"method": "r²SCAN+U", "program": "dft", "energy_above_hull_meV_per_atom": 0, "band_gap_eV": 2.11, "magnetic_order": "ferromagnetic", "kind_of_order_is_decided_in_this_method": false}, "notes_on_the_results": {"notes": ["With 2% less and more volume (steps of 0.02 in ln V), and the shape and atoms relaxed, in the same magnetic order, the pressure changes by +0.90 and −0.79 GPa, which is a bulk modulus of 42.4 GPa. Each 1% of volume changes a by 0.21%, b by 0.61% and c by 0.21%, and the angles too.", "The r²SCAN+U gap changes by −17 meV when squeezed and by +16 meV when stretched, so dE/d ln V is 0.82 eV and dE/dP is −19.3 meV per GPa.", "The least direct gap changes by −18 meV when squeezed and by +15 meV when stretched, so its dE/d ln V is 0.82 eV and its dE/dP is −19.4 meV per GPa.", "The integral of the spin density's size, which is 0.12 μB per atom, changes by −0.38% when squeezed and by +0.38% when stretched, so d ln m/d ln V is 0.19. The net moment doesn't change.", "A slope of under 1 eV in the volume is within the method's error, so even its sign is unsure.", "The remaining notes are on the crystal's structure and ground state.", "The magnetic order is undecided, since the lowest states are too close to rank with confidence.", "The gap depends on the order: in r²SCAN+U and on the same k-points, another state, with opposed spins and no net moment, has a gap that is 0.08 eV wider."]}, "run_times": {"this_property": ["r²SCAN+U relaxation in a fixed cell, 7 runs (46 atoms, 72 k-points, spin-polarised): from 2.1 min (4 steps) to 4.8 min (9 steps) on 16 vCPUs (Intel Xeon), summing to 25 min.", "r²SCAN+U single point with band energies, 3 runs (46 atoms, 72 k-points, bands at 45 k-points, spin-polarised): 96 s to 2.6 min each on 16 vCPUs (Intel Xeon), summing to 5.9 min.", "Together these used 8.2 vCPU-hours."]}}